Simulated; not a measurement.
{"formula": "CdSiAs2", "space_group": "I-42d", "property": "the band gap in LAK, TASK, mTASK or HLE17, semilocal stand-ins for a hybrid", "method": {"name": "a meta-GGA made for gaps, starting from the crystal as relaxed in r²SCAN", "program": "VASP 6.6.1", "settings": {"functional": "TASK"}, "run_in": "TASK", "in_general": "Each meta-GGA is self-consistent on the ground state's structure and magnetic order, without spin–orbit coupling. Against measured gaps, our mean signed errors for s–p semiconductors and for insulators over 4.5 eV were: TASK +0.1 and −0.5 eV, mTASK +0.4 and +0.5, LAK −0.2 and −2.4, HLE17 −0.3 and −1.7, and r²SCAN −0.6 and −2.5. All were low for oxides with empty d shells, and TASK averaged −0.7 in oxides and fluorides. VASP gives the levels, and our own scripts find the band edges. Any check in GPAW calls Libxc through a wrapper of our own for LAK and HLE17, and makes some of its PAW files afresh."}, "structure": {"cell": {"a": 5.918, "c": 10.937}, "sites": [["Cd", "4a", 0, 0, 0], ["Si", "4b", 0, 0, 0.5], ["As", "8d", 0.2905, 0.25, 0.125]], "relaxed_in": "r²SCAN", "starting_structure": "a calculated one from the Materials Project"}, "values": {"band_gap_in_TASK_in_eV": 1.73, "excess_of_the_least_direct_gap_over_the_band_gap_in_TASK_in_eV": 0}, "notes_on_the_results": {"notes": ["Band gap in TASK, by VASP, on the structure that r²SCAN gave: 1.73 eV, direct, at Γ.", "Band gap in r²SCAN itself, by our DFT code in the ground state: 1.09 eV, direct, at Γ."]}, "run_times": {"this_calculation": ["VASP, TASK ground state and band-edge search (8 atoms, 75 k-points): 79 s on 16 vCPUs (AMD EPYC)."]}}